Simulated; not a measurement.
{"formula": "CuAl2", "space_group": "I4/mcm", "property": "dilute substitutional solute", "of": {"solute": "Ru"}, "method": {"name": "r²SCAN supercell, relaxed in a fixed cell and corrected for its strain", "program": "dft", "known_error": "In pure non-magnetic metals, plain r²SCAN missed 22 measured heats of solution by 0.13 eV on average and up to 0.5, 32 changes of volume by 0.6 Å³ and up to 3.8, with transition metals' the worst, and 18 bindings with a vacancy by 0.07 eV and up to 0.2, and all three heats at saturation were 0.3 to 0.7 eV too high; no compound was checked."}, "notes": ["One atom of Ru took the place of one of Cu or Al in a supercell of 48 atoms that repeats every 9.6 Å, and the atoms were relaxed in the fixed cell. Each of two unlike sites was calculated.", "No site between the atoms was calculated. Each relaxation kept its starting symmetry, so a lower form with less would have been missed. Zero-point motion and the entropy of vibrations are left out.", "In a compound the vacancy that binds most strongly may be a rare one, and the commonest may bind much less, or be repelled.", "The remaining notes are on the crystal's structure and ground state.", "A real form can lie above another if it is made at high pressure or temperature. DFT can also misrank two forms, as r²SCAN puts rutile above anatase, and hcp Co above bcc."], "structure": {"cell": {"a": 5.997, "c": 4.805}, "sites": [["Cu", "4a", 0, 0, 0.25], ["Al", "8h", 0.1594, 0.6594, 0]], "relaxed_in": "r²SCAN", "starting_structure": "a measured one from the Crystallography Open Database"}, "values": {"replaces": "Cu", "heat_of_solution_from_its_element_eV": -1.26, "chemical_potential_of_the_replaced_atom_for_that_heat_from_its_element_eV": -0.48, "heat_of_solution_at_saturation_eV": 1.26, "change_of_volume_Å3_per_solute_atom": 3.7, "strongest_binding_with_a_neighbouring_vacancy_eV": -0.01, "that_vacancy_is_of": "Cu"}, "ground_state": {"method": "r²SCAN", "program": "dft", "energy_above_hull_meV_per_atom": 52, "magnetic_order": "none"}, "notes_on_the_results": {"notes": ["Its heat of solution on Cu is −1.26 eV, counted from hcp Ru (space group P6_3/mmc), so dissolving it gives off heat. That is for the growth of the host that favours the solute most, with a chemical potential, counted from the element at 0 K, of −0.48 eV for Cu, in equilibrium with elemental Al. It would be 0.11 eV on Al, in the growth that favours each. At saturation the heat on Cu is 1.26 eV, with chemical potentials, counted from the elements at 0 K, of −2.52 eV for Ru and −0.48 eV for Cu, in equilibrium with solid Cu₂Al₃ from the Materials Project and solid RuCu₂Al₇ from the Materials Project. The higher that is, the less dissolves.", "Relaxing moves the nearest atoms: 2 Cu by 0.10 Å outwards on average; 8 Al by 0.02 Å inwards on average. By the cell's stress and the host's bulk modulus, each atom of Ru would swell the crystal by 3.7 Å³, or 26% of a mean atom's volume. The Ru has next to no moment.", "Its binding energy with a vacancy of Cu at 2.40 Å is −0.01 eV, which is too little to tell from none. There the Ru moves 0.14 Å towards the empty site. With other neighbours it is −0.32 eV for Al at 2.56 Å. Each is counted from the solute and the vacancy in cells of their own, with every cell corrected for its strain.", "The remaining notes are on the crystal's structure and ground state.", "The crystal lies 52 meV per atom above another structure of this formula, one from the Materials Project in space group Fm-3m."]}, "run_times": {"this_property": ["Choice of a supercell: 2 s on 16 vCPUs (Intel Xeon).", "r²SCAN single point, 3 runs (6 atoms, 12×12×12 k-mesh): 9 to 13 s each on 4 vCPUs, summing to 32 s.", "r²SCAN single point, 12 runs: from 22 s (48 atoms, 3×3×3 k-mesh, spin-polarised) to 2.9 min (47 atoms, 6×6×6 k-mesh) on 16 vCPUs (AMD EPYC), summing to 11 min.", "r²SCAN relaxation in a fixed cell, 12 runs (3×3×3 k-mesh): from 16 s (47 atoms, 5 steps) to 49 s (48 atoms, 5 steps) on 16 vCPUs, summing to 5.3 min.", "Together these used 4.5 vCPU-hours.", "Its runs, timed or not, include those on the perfect crystal, but not any shared ones behind its elements' energies and its competing phases."]}}